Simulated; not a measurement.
{"formula": "Ti3TaN2", "space_group": "Cmcm", "property": "optical response and colour of a metal", "method": {"name": "r²SCAN", "program": "dft", "known_error": "In our tests on 21 metals, its reflectance near 633 nm missed the measured one by 4 percentage points in the median, but by 19 to 28 in copper, TiN and AuAl₂, and in an earlier test by 38 in VN."}, "notes": ["The spectrum is that of independent particles, without local fields or spin–orbit coupling. The free electrons' damping isn't calculated, but taken as 0.1 eV. The transitions between bands are smeared by 0.1 eV, and their lifetimes, which would smooth peaks and dips, are left out.", "A reflectance is a flat surface's at normal incidence, and the colour is that of its mirror reflection in daylight. They and ε are means over polarisations. The film is free-standing and has that mean ε, and the sunlight is AM1.5G. The sphere is far smaller than the wavelength, and a value for a range is a mean over photon energy.", "The lowest plasmon is taken as the first energy at which ε₁ rises through zero with an ε₂ under 2, or under 5 if that zero is sharp. The strongest peak of energy loss can lie far higher. Over 8 eV ε₁ often grazes zero, so the plasmon can be many eV wide, and another zero could have counted. Its energy hasn't been tested against measurement."], "values": {"unscreened_plasma_energy_of_free_electrons_eV": 4.1, "least_unscreened_plasma_energy_over_polarisations_eV": 3.08, "polarisation_of_plasmon_and_onset": "along c", "lowest_plasmon_eV": 14.94, "interband_onset_eV": null, "reflectance_percent": {"450 nm": 50, "550 nm": 51, "633 nm": 53, "650 nm": 53}, "permittivity_at_633_nm": {"ε1": 3.1, "ε2": 22}, "interband_ε2": {"0.5 eV": 38, "0.75 eV": 32, "1 eV": 24, "1.25 eV": 20, "1.5 eV": 19, "2 eV": 21, "3 eV": 14, "5 eV": 8.0}, "colour_CIELAB": {"L*": 77, "a*": 0, "b*": 2, "C*": 2}, "sunlight_absorbed_by_an_opaque_piece_percent": 45, "daylight_through_a_10_nm_film_percent": 23, "width_of_hyperbolic_range_eV": 0.0, "absorption_of_a_small_sphere_in_water_um2_per_um3": {"400 to 700 nm": 15, "700 to 1350 nm": 6.1}, "mean_interband_ε2_from_800_to_2500_nm": 26}, "structure": {"cell": {"a": 6.987, "b": 7.094, "c": 6.086}, "sites": [["Ti", "4c", 0, 0.2078, 0.25], ["Ti", "8e", 0.2976, 0, 0], ["Ta", "4c", 0, 0.795, 0.25], ["N", "4a", 0, 0, 0], ["N", "4c", 0, 0.4983, 0.25]], "relaxed_in": "r²SCAN", "starting_structure": "a calculated one from the Alexandria database"}, "ground_state": {"method": "r²SCAN", "program": "dft", "energy_above_hull_meV_per_atom": 64, "magnetic_order": "none"}, "notes_on_the_results": {"notes": ["The free electrons' plasma energy is 4.10 eV (3.1 along a, 3.3 along b and 5.5 along c). The plasmon is given for light polarised along c, where the crystal conducts best. That polarisation's ε₁ first rises through zero at 1.48 eV, but with an ε₂ of 16 that is too damped to count as a plasmon. The lowest zero that is sharp, or has little loss, is the plasmon at 14.94 eV.", "For light polarised along c, the ε₂ of the transitions between bands is already over 1 at 0.3 eV, the lowest energy that is looked at, so no onset is given. A clear window, in which it stays under 1 just above the plasmon, is looked for only where the plasmon lies under 5 eV.", "At 633 nm, by axis, ε is 5.3 + 23i along a, 5.1 + 23i along b and −0.96 + 19i along c.", "The absorption of a small sphere of it in water has no strong, clear peak between 0.5 and 5 eV, but rises to 53 μm² per μm³ by 5 eV. The sphere's plasmon needs ε₁ near −3.5 and a small ε₂.", "From 2.90 eV to 4.47 eV, ε₁ is negative for one polarisation and positive for another, and that is the widest of several such stretches. But to count as hyperbolic it has to be larger in size than ε₂ in both, and no such range is 0.05 eV wide. Within that stretch it comes nearest at 3.58 eV, where ε is −3.9 + 11i along a, −3.0 + 12i along b and 3.1 + 8.7i along c."]}, "run_times": {"this_property": ["r²SCAN single point with independent-particle optics (12 atoms, 392 k-points, 89 empty bands): 31 min on 4 vCPUs (AMD EPYC)."]}}